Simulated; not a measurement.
{"material": "A free film of polar orthorhombic (Pca2₁) Hf0.5Zr0.5O2 with (101) faces, 8 layers of cations thick, at its crystal's own lattice, with 1 × (H2O taken up) on each face of the cell", "series": ["A free film of polar orthorhombic (Pca2₁) Hf0.5Zr0.5O2 with (101) faces, 8 layers of cations thick, at its crystal's own lattice, with both faces ended alike. What changes is the ending.", "A free film of a compound in the phase polar orthorhombic (Pca2₁) with (101) faces, 8 layers of cations thick, at its crystal's own lattice, with 1 × (H2O taken up) on each face of the cell. What changes is the compound.", "A free film of Hf0.5Zr0.5O2 with faces that come from the fluorite cube's {110}, 8 layers of cations thick, at its crystal's own lattice, with 1 × (H2O taken up) on each face of the cell. What changes is the phase and its face.", "A free film of polar orthorhombic (Pca2₁) Hf0.5Zr0.5O2 with (101) faces, 8 layers of cations thick, at its crystal's own lattice, with n × (H2O taken up) on each face of the cell. What changes is the number n.", "A free film of polar orthorhombic (Pca2₁) Hf0.5Zr0.5O2 with (101) faces, 8 layers of cations thick, at its crystal's own lattice, with 1 × (H2O taken up) on each face of the cell. What changes is what cancels the polarisation's bound charge."], "method": "Plane-wave PAW DFT in VASP 6.6.1, with static nuclei and a 600 eV cutoff, on a neutral periodic film of Zr8Hf8O34H4 with 14 Å of vacuum and a dipole correction. It was cut from the crystal's r²SCAN+rVV10 structure (indexed on a cell of 5.248, 5.039 and 5.061 Å at 90.0°, 90.2° and 90.0°), with a face of 5.039 × 7.304 Å at 90.0°. Hf and Zr fill alternate planes, which cross the film. Energies are on a 2×1 k-mesh that is shifted off Γ. Levels are on a 2×2 one with Γ, which can miss a band's edge, and so are HSE06's energies, as differences from r²SCAN+rVV10's. One-shot HSE06 is HSE06's energy and levels on r²SCAN+rVV10's orbitals, without self-consistency. There is no vibrational energy, substrate or electrode. The learned potential PET-MAD, with an electrostatic term of ours, relaxed 911 arrangements of a face on 1 cut of the crystal, with the inside held, and then 47 whole films. It also relaxed 5 starts made from the forms that like films take at another thickness or strain, in a smaller cell or in a like compound, or from its own with Hf and Zr exchanged. With steps from PET-MAD, r²SCAN+rVV10 relaxed 5 structures, and this is the lowest that keeps the phase. The others ended +0.09, +0.09, -0.17 and -0.35 eV from it. No larger cell was searched, and no other phase unless this film or a like one fell into it. Every atom was free, with no symmetry. The other functionals' values are single points on that structure and on its crystal's. By our own marks, a film keeps its phase if at most a twentieth of its middle layers' bonds break, as few are new, and as vectors they lie within 0.35 Å of the crystal's on average. A bond that moves by over 1.2 Å counts as broken.", "known_errors": ["r²SCAN+rVV10's adsorption energies of water, with no vibrations, against 10 heats measured on oxides' powders: 39% off on average (our mark is 25%), and 10 are too large in size; the changes between them are 59% off (mark 50%), and 26 of 33 go the right way. This missed our marks.", "r²SCAN+rVV10's adsorption energies of water and ammonia, with no vibrations, against 6 from thermal desorption off single faces of TiO2 and MgO: 24% off on average (our mark is 25%), and 5 are too large in size; the changes between them are 40% off (mark 50%), and 6 of 6 go the right way. This met our marks.", "r²SCAN+rVV10's surface energies with water, against 7 measured on powders: 62% off on average (our mark is 25%), and 0 are too large in size; the changes between them are 92% off (mark 50%), and 13 of 17 go the right way. This missed our marks.", "The crystals' ionisation energies in HSE06, one-shot or self-consistent, against 9 from photoemission on oxides and GaN: 7% off on average (our mark is 10%), and 3 are too large in size; the changes between them are 71% off (mark 50%), and 24 of 27 go the right way. This missed our marks.", "A search with twice the effort, from another seed, found a lower form, by over 0.02 J/m², in 3 of 34 films with an ending or moved ions that keep their phase. The largest gain was 0.09 J/m², or 8% of their mean surface energy.", "The records give the forms so found, but a film with no such start may have missed as much.", "With hydrogen on the faces, the levels depend on which of several nearly tied arrangements is lowest. In 33 of our first 94 watered films with several forms, those within 0.1 eV of each other differed by over 0.5 eV in the vacuum's step, and by up to 1.9 eV, or 30% of an ionisation energy.", "In PBEsol, Quantum ESPRESSO's energies for each area differ from VASP's by 1.1% on average, in 82 of our bare films.", "On average over the 306 of our bare Hf0.5Zr0.5O2 films that had both, one-shot HSE06 differs from self-consistent HSE06 by 0.2% in the energy for each area, +0.05 eV (+0.6%) in the ionisation energy and +0.13 eV (+2.4%) in the gap."], "doubts": ["Some of these results are doubtful; see the notes after them."], "thickness_at_the_crystal's_density_nm": 1.45, "r²SCAN+rVV10_phase": "Of the 81 bonds that its middle has as cut, it has broken 1, and it has made 1 new. As vectors they lie 0.24 Å from the crystal's. The coordination there is 6.5. So it keeps its phase. It is only metastable, as another film that was found lies 0.35 eV a cell (22 meV per cation) lower in r²SCAN+rVV10, at the same lattice. Of the 81 bonds that that one's middle has as cut, it has broken 11, and it has made 8 new. As vectors they lie 0.66 Å from the crystal's. The coordination there is 6.7. So it has left its phase, as it was cut. Of the compound's crystals that we calculated, each turned and strained to fit, the nearest to its middle is polar orthorhombic (Pca2₁), with the atoms a root-mean-square 0.17 Å off, and the next is tetragonal (P4₂/nmc), at 0.35 Å. That is no close fit.", "energies": {"about": "The film's energy over that of its crystal and the gases, for the area of its two faces, so it's their mean. The cell takes up 2 H2O, as free molecules at 0 K.", "excess_energy_J_per_m2": {"r²SCAN+rVV10": 1.144, "r²SCAN": 0.934, "PBEsol": 0.869, "LDA": 0.96, "one-shot HSE06": 0.828, "spread_as_percent_of_the_main_value": 28}, "the_compound's_usual_phase": "monoclinic (P2₁/c)", "the_film's_energy_over_that_phase's_crystal_and_the_gases_meV_per_cation": {"r²SCAN+rVV10": 367.2, "r²SCAN": 322.7, "PBEsol": 304.7, "LDA": 319.1, "one-shot HSE06": 304.0}, "its_own_crystal's_part_of_that_meV_per_cation": {"r²SCAN+rVV10": 38.7, "r²SCAN": 54.6, "PBEsol": 55.2, "LDA": 43.3, "one-shot HSE06": 66.1}, "coverage": "2.72 × (H2O taken up) per nm²", "energy_of_the_change_from_the_bare_film_eV": {"for": "each (H2O taken up)", "r²SCAN+rVV10": -2.442, "r²SCAN": -2.337, "PBEsol": -2.212, "LDA": -2.516, "one-shot HSE06": -2.239, "methods_agree_on_the_sign": "yes"}}, "r²SCAN+rVV10_stress": {"about": "The film's stress beyond its crystal's, as the mean of its two faces. It's positive where a face would shrink, and x is along the cell's first axis.", "excess_stress_N_per_m": {"xx": -2.87, "yy": 1.27, "xy": 0.5}}, "r²SCAN+rVV10_polarisation": {"the_crystal's_bound_charge_by_formal_charges": "0.87 e on each face of the cell (38 μC/cm²), positive on the bottom", "cations'_mean_shift_against_the_anions_along_x_y_and_the_normal_A": {"in_the_crystal": [0.0, -0.211, -0.197], "in_the_film's_middle": [-0.013, -0.146, -0.049]}, "about_that_shift": "The film's is the crystal's, plus the mean change in each middle cation's offset from the centre of the 8 anions that are its nearest in the unstrained crystal.", "that_shift_in_the_middle_along_the_crystal's_as_percent_of_it": 49}, "levels_eV": {"the_top's_vacuum_over_the_bottom's": {"r²SCAN+rVV10": 1.9, "r²SCAN": 1.91, "PBEsol": 1.71, "LDA": 1.69}, "about_the_edges": "Against the vacuum beside each face. The film's own edges are its last filled and first empty levels, wherever in the film they lie. The crystal's edges are those of the bulk, placed by the mean potential at the middle layers' cations, so they leave out surface states and confinement.", "the_film's_own_edges": {"r²SCAN+rVV10": {"top": {"ionisation_energy": 7.16, "electron_affinity": 3.8}, "bottom": {"ionisation_energy": 5.26, "electron_affinity": 1.9}, "gap": 3.35}, "one-shot HSE06": {"top": {"ionisation_energy": 7.92, "electron_affinity": 3.31}, "bottom": {"ionisation_energy": 6.02, "electron_affinity": 1.41}, "gap": 4.6}}, "the_crystal's_edges": {"r²SCAN+rVV10": {"top": {"ionisation_energy": 7.88, "electron_affinity": 3.38}, "bottom": {"ionisation_energy": 5.98, "electron_affinity": 1.48}, "gap": 4.5}, "one-shot HSE06": {"top": {"ionisation_energy": 8.63, "electron_affinity": 2.91}, "bottom": {"ionisation_energy": 6.73, "electron_affinity": 1.01}, "gap": 5.72}}, "change_in_the_crystal's_ionisation_energy_from_the_bare_film_as_the_faces'_mean": {"r²SCAN+rVV10": 0.27, "one-shot HSE06": 0.27, "methods_agree_on_the_sign": "yes"}}, "r²SCAN+rVV10_structure": {"about": "Coordinations are Hoppe's effective ones, with their weighted bond lengths. An anion's charge is Bader's, with its hydrogens'. A face's anions are those down to 1.2 Å under its outer layer of cations.", "space_group_within_0.05_A": "P1", "its_cut_leaves_two_like_faces": false, "the_crystal": {"coordination": 6.8, "bond_A": 2.139, "bader_charge_e": 2.67, "anions": ["4 O on 3 cations at 2.11 Å, -1.33 e", "4 O on 4 cations at 2.18 Å, -1.34 e"]}, "layers_of_cations_from_the_top": {"coordination": [5.6, 6.1, 6.5, 6.3, 6.5, 6.6, 6.3, 5.8], "bond_A": [2.082, 2.113, 2.13, 2.123, 2.124, 2.132, 2.118, 2.089], "bader_charge_e": [2.64, 2.66, 2.68, 2.67, 2.67, 2.67, 2.66, 2.63]}, "spacings_between_them_A": [1.691, 1.903, 1.837, 1.857, 1.789, 1.947, 1.506], "their_changes_from_the_crystal's_percent": [-7.0, 4.7, 1.1, 2.1, -1.6, 7.1, -17.2], "each_face's_anions_and_any_foreign_ones_inside": {"top": ["4 O on 3 cations at 2.10 Å, -1.31 e", "2 OH on 1 cation at 1.95 Å, -0.63 e"], "bottom": ["3 O on 3 cations at 2.12 Å, -1.31 e", "1 OH on 1 cation at 2.01 Å, -0.68 e", "1 OH on 2 cations at 2.20 Å, -0.70 e"]}, "cell_A": [[5.039, 0.0, 0.0], [0.0, 7.304, 0.0], [0.0, 0.0, 31.4]], "fractional_positions": {"H": "0.8990 0.2856 0.7771; 0.8629 0.9614 0.7569; 0.9277 0.3198 0.2569; 0.9531 0.0182 0.2229", "O": "0.8264 0.2136 0.7544; 0.8687 0.8383 0.7449; 0.4735 0.4972 0.7018; 0.9537 0.5208 0.6895; 0.5332 0.0177 0.6870; 0.0433 0.2121 0.6589; 0.9548 0.8247 0.6396; 0.4549 0.7274 0.6368; 0.5155 0.2847 0.6318; 0.9798 0.4921 0.5960; 0.5464 0.9937 0.5818; 0.0624 0.0949 0.5762; 0.5130 0.5281 0.5697; 0.0504 0.7586 0.5403; 0.4825 0.2471 0.5226; 0.9594 0.3528 0.5160; 0.5265 0.7890 0.5149; 0.9641 0.0144 0.4798; 0.5305 0.5076 0.4642; 0.0542 0.6195 0.4577; 0.4780 0.0440 0.4576; 0.0531 0.2792 0.4228; 0.4679 0.7726 0.4067; 0.5391 0.2935 0.3993; 0.9462 0.8758 0.3985; 0.0001 0.5310 0.3562; 0.5010 0.5518 0.3476; 0.5237 0.0265 0.3472; 0.0401 0.1327 0.3404; 0.0064 0.8049 0.3024; 0.4309 0.2915 0.2922; 0.4841 0.7868 0.2856; 0.9118 0.4191 0.2777; 0.0678 0.0978 0.2388", "Hf": "0.7240 0.2755 0.6957; 0.2369 0.4863 0.6465; 0.7524 0.7439 0.5847; 0.2667 0.0040 0.5244; 0.7422 0.2594 0.4658; 0.2760 0.5149 0.4090; 0.7316 0.7834 0.3482; 0.2622 0.0247 0.2921", "Zr": "0.7068 0.7413 0.6938; 0.2819 0.0098 0.6353; 0.7434 0.2728 0.5759; 0.2673 0.5329 0.5192; 0.7377 0.7904 0.4594; 0.2617 0.0484 0.4022; 0.7213 0.2989 0.3391; 0.2376 0.5652 0.2992"}}, "notes_on_the_results": {"doubts": ["By formal charges, the crystal's polarisation and any moved ions leave over 11 μC/cm² on each face. So its energy and stress include those of the field and the changed polarisation throughout it, and aren't its faces' own.", "The bare film that its change counts from is only metastable, 0.21 J/m² over one that has left the phase, in r²SCAN+rVV10.", "No barrier towards the lower film was calculated, so this one may only rest on a shoulder on the way there."]}, "run_times": ["a crystal's r²SCAN+rVV10 relaxation in VASP, with steps from PET-MAD, 5 runs (12 to 24 atoms): 246 to 776 s each on 16 vCPUs (AMD EPYC, Intel Xeon).", "a search of the faces with the learned potential PET-MAD, 5 runs (48 to 54 atoms): 270 to 542 s each on 16 vCPUs (AMD EPYC, Intel Xeon).", "a film's r²SCAN+rVV10 relaxation in VASP, with steps from PET-MAD, 10 runs (48 to 54 atoms): 386 to 1,888 s each on 16 vCPUs (AMD EPYC, Intel Xeon).", "relaxations with the learned potential PET-MAD, 6 runs (48 to 54 atoms): 37 to 120 s each on 8 vCPUs (AMD EPYC, Intel Xeon).", "a film's single points in VASP, in r²SCAN+rVV10, r²SCAN, PBEsol and the LDA, with Bader's charges by critic2, 2 runs (48 to 54 atoms): 735 to 1,227 s each on 16 vCPUs (AMD EPYC).", "a film's one-shot HSE06 single point in VASP, after one in r²SCAN+rVV10, 2 runs (48 to 54 atoms): 612 to 1,265 s each on 16 vCPUs (AMD EPYC).", "a crystal's single points in VASP, in r²SCAN+rVV10, r²SCAN, PBEsol and the LDA, with Bader's charges by critic2 (12 atoms): 143 s on 8 vCPUs (Intel Xeon).", "a crystal's one-shot HSE06 single point in VASP, after one in r²SCAN+rVV10, 3 runs (12 atoms): 174 to 288 s each on 8 vCPUs (AMD EPYC).", "a crystal's single points in VASP, in r²SCAN+rVV10, r²SCAN, PBEsol and the LDA, with Bader's charges by critic2, 2 runs (12 atoms): 169 to 322 s each on 16 vCPUs (AMD EPYC).", "a film's HSE06 single point in VASP, after one in r²SCAN+rVV10 (48 atoms): 5,408 s on 32 vCPUs (Intel Xeon).", "a crystal's HSE06 single point in VASP, after one in r²SCAN+rVV10 (12 atoms): 976 s on 32 vCPUs (AMD EPYC).", "a molecule's r²SCAN+rVV10 relaxation in VASP, and its single points in the other functionals (3 atoms): 457 s on 16 vCPUs (AMD EPYC)."]}